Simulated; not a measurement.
{"formula": "HgS", "space_group": "F-43m", "property": "point defect", "of": {"defect": "In on Hg's site"}, "method": {"name": "HSE06 supercell at one k-point, with the atoms held where r²SCAN+rVV10 left them after a search in PBEsol, and corrected for its size", "program": "VASP 6.6.1, with our DFT code for the band gap and the permittivities, and pydefect 0.10.1 for the correction", "known_error": "Twenty donors' levels were 0.13 eV from measured ones on average, but the eight deeper than 0.1 eV were 0.3 off and the worst 1.2; those tests had no host whose gap r²SCAN closes."}, "notes": ["A shallow level's depth isn't the hybrid's own, since the model takes its mass and permittivity from the study in r²SCAN.", "The remaining notes are on the crystal's structure and ground state.", "A real form can lie above another if it is made at high pressure or temperature. DFT can also misrank two forms, as r²SCAN puts rutile above anatase, and hcp Co above bcc."], "caution": "Some of these results are doubtful; see the notes after them.", "structure": {"cell": {"a": 5.895}, "sites": [["Hg", "4a", 0, 0, 0], ["S", "4c", 0.25, 0.25, 0.25]], "relaxed_in": "r²SCAN+rVV10", "starting_structure": "a measured one from the Crystallography Open Database"}, "values": {"host_band_gap_eV": 0.39, "stable_charges": [1, 0], "transition_levels": [{"charges": "+1/0", "above_valence_band_eV": 0.39, "below_conduction_band_eV": 0.0, "kind": "shallow donor"}]}, "ground_state": {"method": "r²SCAN+rVV10", "program": "our DFT code", "energy_above_hull_meV_per_atom": 42, "magnetic_order": "none"}, "notes_on_the_results": {"notes": ["Charges from +1 to −1 were calculated, in a supercell of 54 atoms whose images lie 12.5 Å apart. There, at one mean-value k-point, away from Γ, VASP relaxed eight defect structures with PBEsol, and then, with r²SCAN+rVV10, the best at each charge that the defect held. A relaxation stops, often at its first step in the second functional, once it is predicted to gain under 4 meV more in the first or 8 meV in the second, and that gain is counted. One that runs out of steps may have up to 50 meV left. The size correction (after Kumagai and Oba) uses a static permittivity of 18.9, from our DFT code's perturbation theory with r²SCAN. That functional gives this crystal next to no gap, so the permittivity is a rough one, from a coarse k-mesh that avoids the points of high symmetry, and with the response to a field in HSE06.", "VASP then ran HSE06 on two of the defect's structures and on the perfect cell, with the atoms held. Those are the states that were stable in r²SCAN or might become so, and the hybrid hasn't tested any other charge. The valence-band top is the perfect cell's highest level, moved by r²SCAN's step from its k-point to the true top, and the gap of 0.4 eV is HSE06's by our DFT code. Spin–orbit coupling is left out, and may narrow that gap by up to a few tenths of an eV.", "As the Fermi level rises through the gap, the defect's charge goes from +1 to 0. (+1/0) is shallow: no deeper state of its electron was found, and a hydrogen-like model with a calculated band mass of 0.078 free-electron masses binds it by under 0.01 eV. No negative state was found to be stable in the gap.", "Counting from the valence-band top, the study from r²SCAN+rVV10's energies, in the same gap, has (+1/0) shallow, under 0.01 eV from the conduction-band bottom by a hydrogen-like model.", "At a charge of +1, it has 4 S at 2.46 Å, where Hg had 4 S at 2.55 Å.", "In HSE06 some of the charge is in a band at a charge of 0, so that state is left out.", "At a charge of −1 the extra electrons spread widely from each of the search's usual starting structures that settled in PBEsol, whose conduction band lies too low. So four distorted starting structures were relaxed again at a k-point where that band lies 0.70 eV higher. None gave a settled structure with those electrons localised in the gap. A DX centre isn't ruled out.", "These further numbers aren't settled. A state at a charge of 0 isn't counted, since some of the charge is in a band. If it is counted, then by HSE06's own states, at +1 and 0, (+1/0) lies 1.16 eV inside the conduction band. The energy of so spread an electron depends on the cell. At its one k-point, the perfect crystal's lowest empty level lies 1.36 eV above the conduction-band bottom, and the electron gains up to 0.09 eV by exchange with itself.", "With so narrow a gap in r²SCAN the bands are far from parabolic, so the band mass is rough, and so is a shallow level's depth. Only the nearest neighbours are listed, so longer bonds may be left out.", "In r²SCAN+rVV10 the crystal's bands meet or nearly do, so its step to the valence-band top is rough.", "The remaining notes are on the crystal's structure and ground state.", "The crystal lies 42 meV per atom above another structure of this formula, a measured one (COD 9012082) in space group P3_221.", "The ground state's bands, in r²SCAN+rVV10, touch or overlap only slightly, and that functional can close a real gap."]}, "run_times": {"this_property": ["Our DFT code, r²SCAN single point, 2 runs (2 atoms): 3 s (6×6×6 k-mesh) and 6 s (16×16×16 k-mesh) on 4 vCPUs (AMD EPYC).", "Our DFT code, r²SCAN single point with band energies, 4 runs (2 atoms): from 3 s (1,024 k-points, bands at 2 k-points) to 8 s (1,024 k-points, bands at 413 k-points) on 4 vCPUs (AMD EPYC), summing to 21 s.", "Our DFT code, HSE06 single point (2 atoms, 7×7×7 k-mesh): 6 s on 16 vCPUs (AMD EPYC).", "Our DFT code, HSE06 single point with band energies, 2 runs (2 atoms, 7×7×7 k-mesh, bands at 2 k-points): 10 to 11 s each on 16 vCPUs (AMD EPYC).", "Our DFT code, r²SCAN DFPT permittivity and Born charges with their ground state, stopped by an error (2 atoms, 6×6×6 k-mesh): 4 s on 16 vCPUs (AMD EPYC).", "Our DFT code, HSE06 DFPT permittivity and Born charges with their ground state (2 atoms, 6×6×6 k-mesh): 3.8 min on 16 vCPUs (AMD EPYC).", "Our DFT code, r²SCAN DFPT Γ-point phonons with their ground state (2 atoms, 6×6×6 k-mesh): 19 s on 4 vCPUs (AMD EPYC).", "pydefect, finite-size charge corrections, 8 runs: 2 to 3 s each on 4 vCPUs, summing to 22 s.", "Its runs, timed or not, include those on the perfect crystal, and the semilocal search for the defect's structures."]}}